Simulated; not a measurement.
{"formula": "Fe2Rh6Ir", "space_group": "C2/m", "property": "electric field gradients and quadrupole couplings", "method": {"name": "r²SCAN", "program": "dft", "known_error": "These runs use the DFT code's usual PAW data, as the ground state did."}, "notes": ["The gradients are for atoms at rest. Vzz is the tensor's principal value of largest size. A coupling is the size of eQVzz/h, for the isotope's tabulated quadrupole moment Q (Stone, IAEA, INDC(NDS)-0833, 2021). A site's number counts its element's sites in the structure's order.", "Spin–orbit coupling is left out, which can move the gradients at and beside Ir. In our tests it moved some heavy elements' by next to nothing, and Bi's in Bi₂Se₃ by over half.", "The gradients are those of the magnetic state, whose order, uneven filling of the orbitals or slight distortion can give a site a gradient or an asymmetry that the structure's symmetry forbids. Where it makes a site's atoms differ, the largest is given. An NQR line leaves out the hyperfine field of that order, which would split it.", "The remaining notes are on the crystal's structure and ground state.", "r²SCAN puts the magnetic metals Cr, Fe and Co too low in energy beside many of their compounds, so one that has been made can seem unstable, most of all where that element is among its competing phases.", "r²SCAN can give a metal moments that are too large, or that the real one lacks, and can choose the wrong order."], "caution": "Some of these results are doubtful; see the notes after them.", "structure": {"cell": {"a": 13.905, "b": 2.697, "c": 7.204, "beta": 115.38}, "sites": [["Fe", "4i", 0.1471, 0, 0.6632], ["Rh", "4i", 0.19, 0, 0.3332], ["Rh", "4i", 0.3339, 0, 0.0052], ["Rh", "4i", 0.48, 0, 0.6629], ["Ir", "2a", 0, 0, 0]], "relaxed_in": "r²SCAN", "starting_structure": "a calculated one from the Alexandria database"}, "values": {"sites": {"Fe": {"Vzz_1e21_V_per_m2": -0.39, "asymmetry": 0.63}, "Rh1": {"Vzz_1e21_V_per_m2": -4.07, "asymmetry": 0.53}, "Rh2": {"Vzz_1e21_V_per_m2": -1.55, "asymmetry": 0.75}, "Rh3": {"Vzz_1e21_V_per_m2": -1.94, "asymmetry": 0.44}, "Ir": {"Vzz_1e21_V_per_m2": 4.95, "asymmetry": 0.71, "Vzz_axis": "at 48° to its shortest bond (to Rh)", "isotope": "191Ir", "quadrupole_coupling_size_MHz": 97.6, "highest_NQR_line_MHz": 52.7}}}, "ground_state": {"method": "r²SCAN", "program": "dft", "energy_above_hull_meV_per_atom": 73, "magnetic_order": "antiferromagnetic"}, "notes_on_the_results": {"notes": ["By Löwdin's projections in the DFT code, Ir's d orbitals hold 7.85 electrons, and dxy + dx²−y² − (dxz + dyz)/2 − dz² is +0.01, with z along the axis of Vzz. These counts move charge from anions to cations, so they compare only between sites with like neighbours, and to about 0.03 electron. A positive imbalance makes Vzz more positive, but uneven p orbitals, which aren't counted, often outweigh it.", "The gradient at Ir is less sure than the known error says.", "At Fe, Rh1, Rh2 and Rh3, a coarser mesh of k-points may change the gradient by up to a quarter, or by 0.04 × 10²¹ V/m² where it is small."]}, "run_times": {"this_property": ["r²SCAN single point with electric field gradients (18 atoms, 900 k-points, spin-polarised): 6.4 min on 16 vCPUs (Intel Xeon).", "r²SCAN single point with electric field gradients on a coarser k-mesh as a check (18 atoms, 400 k-points, spin-polarised): 94 s on 16 vCPUs (Intel Xeon).", "r²SCAN single point (18 atoms, 432 k-points, spin-polarised): 2.0 min on 16 vCPUs (AMD EPYC).", "Together these used 2.7 vCPU-hours."]}}